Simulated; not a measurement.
{"formula": "Eu2Mo4O15", "space_group": "P-1", "property": "a calculation that gave no result", "of": {"calculation": "magnetocrystalline anisotropy", "settings": {"functional": "r2SCAN", "self-consistent": true}}, "method": {"name": "magnetocrystalline anisotropy, for the crystal as relaxed in r²SCAN", "program": "dft"}, "notes": ["The remaining notes are on the crystal's structure and ground state.", "r²SCAN puts Eu's filled 4f levels too high, which narrows the gap of a compound of divalent Eu or closes it, and its volume can be 5% too small. It also binds trivalent Eu too weakly, by about 0.6 eV for each Eu atom beyond its usual error, in our test against measurement.", "Beside the open 4f shell of trivalent Ce, Eu or Yb, the gap in r²SCAN usually opens at the 4f levels, and was 4 to 8 times too narrow in our tests on five oxides.", "r²SCAN can choose the wrong magnetic order, or give one to a crystal that really has none."], "caution": "The crystal's structure or ground state is in some doubt; see the notes after the results.", "structure": {"cell": {"a": 9.366, "b": 10.968, "c": 11.5, "alpha": 104.55, "beta": 109.22, "gamma": 108.76}, "sites": [["Eu", "2i", 0.2136, 0.5561, 0.5888], ["Eu", "2i", 0.2354, 0.7236, 0.1765], ["Eu", "2i", 0.3345, 0.1596, 0.7984], ["Mo", "2i", 0.0689, 0.3699, 0.2023], ["Mo", "2i", 0.0847, 0.8113, 0.4481], ["Mo", "2i", 0.0888, 0.0331, 0.1819], ["Mo", "2i", 0.2668, 0.4836, 0.919], ["Mo", "2i", 0.4148, 0.2771, 0.5181], ["Mo", "2i", 0.4767, 0.0645, 0.1337], ["O", "1a", 0, 0, 0], ["O", "2i", 0.033, 0.4393, 0.3414], ["O", "2i", 0.0335, 0.6622, 0.4919], ["O", "2i", 0.0534, 0.4214, 0.8852], ["O", "2i", 0.0939, 0.0024, 0.8002], ["O", "2i", 0.1036, 0.2003, 0.6661], ["O", "2i", 0.1095, 0.8803, 0.1681], ["O", "2i", 0.1165, 0.7125, 0.9483], ["O", "2i", 0.149, 0.2456, 0.2255], ["O", "2i", 0.1885, 0.9664, 0.5926], ["O", "2i", 0.2215, 0.508, 0.1959], ["O", "2i", 0.2243, 0.8054, 0.3772], ["O", "2i", 0.2455, 0.1188, 0.3801], ["O", "2i", 0.2907, 0.5184, 0.7836], ["O", "2i", 0.3258, 0.1088, 0.1652], ["O", "2i", 0.3365, 0.3573, 0.9457], ["O", "2i", 0.3336, 0.7879, 0.7529], ["O", "2i", 0.341, 0.4034, 0.5483], ["O", "2i", 0.3817, 0.6457, 0.0646], ["O", "2i", 0.4151, 0.0587, 0.9605], ["O", "2i", 0.4168, 0.6644, 0.5213], ["O", "2i", 0.4551, 0.9266, 0.1979], ["O", "2i", 0.474, 0.235, 0.6601]], "relaxed_in": "r²SCAN", "starting_structure": "a measured one from the Crystallography Open Database"}, "ground_state": {"method": "r²SCAN", "program": "dft", "energy_above_hull_meV_per_atom": 2, "magnetic_order": "ferromagnetic", "kind_of_order_is_decided_in_this_method": false}, "notes_on_the_results": {"notes": ["The anisotropy is not settled, since the spins' response to spin–orbit coupling comes out unstable. An unstable response may be the method's fault, or the calculated collinear order may be no minimum.", "The remaining notes are on the crystal's structure and ground state.", "Its Eu has a moment of about 6 μB, which marks it as trivalent, or nearly so. The real trivalent ion has no moment in its ground state, since its orbital moment, which is left out here, cancels its spin. r²SCAN also puts its one empty majority-spin 4f level at or just above the Fermi level, which closes any real gap or makes it far too narrow.", "The magnetic order is undecided, since the lowest states are too close to rank with confidence."]}, "run_times": {"this_calculation": ["r²SCAN single point with force-theorem magnetic anisotropy, with its SCF unconverged (63 atoms, 3×3×3 k-mesh, spin-polarised): 7.7 min on 16 vCPUs (AMD EPYC).", "r²SCAN single point with force-theorem magnetic anisotropy, stopped by an error (63 atoms, 3×3×3 k-mesh, spin-polarised): 27 min on 32 vCPUs (Intel Xeon).", "r²SCAN single point with force-theorem magnetic anisotropy, stopped by an error (63 atoms, 3×3×3 k-mesh, spin-polarised): 19 min on 16 vCPUs (Intel Xeon).", "Together these used 21 vCPU-hours."]}}